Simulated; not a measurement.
{"formula": "Zn4Se3S", "space_group": "R3m", "property": "point defect", "of": {"defect": "F on Se's site", "site": ["Se", "3a", 0, 0, 0.8081]}, "method": {"name": "r²SCAN supercell at one k-point, searched from several starting structures in PBEsol, corrected for its size, and set against HSE06's band edges", "program": "VASP 6.6.1, with our DFT code for the band edges and the permittivity, and pydefect 0.10.1 for the correction", "known_error": "Twenty donors' levels were 0.15 eV from measured ones on average, but the seven deeper than 0.1 eV were 0.4 off and the worst 1.4; formation energies were 0.5 eV off for Schottky and Frenkel pairs, nearly all in halides, and a like calculation of neutral oxygen vacancies was 0.8 eV off."}, "notes": ["The remaining notes are on the crystal's structure and ground state.", "The gap in r²SCAN is typically 20 to 30% too narrow, by our tests."], "caution": "Some of these results are doubtful; see the notes after them.", "structure": {"cell": {"a": 3.957, "c": 38.791}, "sites": [["Zn", "3a", 0, 0, 0], ["Zn", "3a", 0, 0, 0.2482], ["Zn", "3a", 0, 0, 0.4966], ["Zn", "3a", 0, 0, 0.7448], ["Se", "3a", 0, 0, 0.3114], ["Se", "3a", 0, 0, 0.5598], ["Se", "3a", 0, 0, 0.8081], ["S", "3a", 0, 0, 0.0602]], "relaxed_in": "r²SCAN", "starting_structure": "a calculated one from the Alexandria database"}, "values": {"host_band_gap_eV": 2.47, "stable_charges": [1, -1], "transition_levels": [{"charges": "+1/-1", "above_valence_band_eV": 1.9, "below_conduction_band_eV": 0.57}], "formation_energy_with_fermi_level_at_valence_band_top_eV": {"+1": -0.14, "-1": 3.67}, "formation_energy_with_fermi_level_in_mid_gap_eV": 1.1, "growth_for_these_energies": {"favours_the_defect": "most", "chemical_potentials_from_elements_at_0_K_eV": {"F": -3.89, "Se": -1.7}, "in_equilibrium_with": ["the phases into which the crystal would decompose, in its place", "elemental Zn", "solid ZnSe from the Materials Project", "solid ZnF₂ from the Materials Project"]}}, "ground_state": {"method": "r²SCAN", "program": "our DFT code", "energy_above_hull_meV_per_atom": 9, "magnetic_order": "none"}, "notes_on_the_results": {"notes": ["Charges from +1 to −1 were calculated, in a supercell of 56 atoms whose images lie 10.5 Å apart. There, at one mean-value k-point, away from Γ, VASP relaxed 14 defect structures with PBEsol, and then, with r²SCAN, the best at each charge that the defect held. A relaxation stops, often at its first step in the second functional, once it is predicted to gain under 4 meV more in the first or 8 meV in the second, and that gain is counted. One that runs out of steps may have up to 50 meV left. The size correction (after Kumagai and Oba) uses a static permittivity of 9.2 to 9.3 by axis. Of three sites it is on the one that is lowest at a charge of +1, by 0.23 and 0.23 eV in PBEsol. Its other charges were started only there, and on another site its levels may differ.", "Aligned by the mean electrostatic potential, HSE06's valence-band top lies 0.35 eV below r²SCAN's, and its conduction-band bottom 0.21 eV above r²SCAN's, whose gap is 1.91 eV with the supercell's settings. Unless it is said below, a deep level stays put while those edges move, so its depth changes by that edge's shift.", "The level (+1/−1) takes more than one electron at once (negative U), and there the charge 0 lies 0.29 eV higher with its electron self-trapped (and its self-interaction taken out).", "At a charge of +1, it has 3 Zn at 2.09 to 2.46 Å, where Se had 4 Zn at 2.44 Å (of which 1 Zn is now 3.46 Å away), and lies 0.5 Å off the site. At a charge of −1, it has 2 Zn at 1.99 Å, where Se had 4 Zn at 2.44 Å (of which 2 Zn are now 2.81 to 2.93 Å away), and lies 1.2 Å off the site, and 2 Zn atoms have moved 0.7 to 0.8 Å towards the defect's site.", "These energies put the crystal 9 meV per atom above its competing phases of other formulas, which is within the functional's error, so it is taken as level with them, which narrows the chemical potentials' range or fixes them.", "The following capture's numbers are only for information, and aren't settled, since one of its two states is never stable. At a charge of 0 the defect can capture a hole from the valence-band top, which frees 2.20 eV. The atoms then move, by 6.1 amu^½ Å in mass-weighted distance, and give 0.89 eV to phonons, so the emission peaks at 1.31 eV. Of that relaxation, 0.12 eV is the correction for the cell's size, mostly for the ions' polarisation beyond it. The motion and its forces are only those within the cell. By the forces that set off that motion, the phonons' mean energy is 22 meV, and so the Huang–Rhys factor is 40. That makes the band 0.33 eV wide at half its height in the cold, and 0.52 eV at 300 K. The two states' parabolas cross 0.48 eV up, which is the classical barrier to capture without light. Any error in HSE06's gap passes into these energies. This capture is at the level (+1/0), 2.20 eV above the valence-band top and 0.28 eV below the conduction-band bottom. That isn't among the levels above, since the state at a charge of 0 misses being stable by 0.29 eV where it comes nearest. In that state the electron traps itself. 34% of its orbital is on one Zn, with 22% in all on three S nearby. The Zn's 3 bonds to S, of 2.30 Å, lengthen by between 0.14 and 0.17 Å. The Zn moves 0.65 Å relative to those neighbours.", "With the Fermi level at the valence-band top, the formation energy is 2.06 eV at a charge of 0. By these runs that charge is never stable.", "F₂ is taken as no richer than at 1000 K and 1 bar, and all else is at 0 K. With the Fermi level less than 0.14 eV above the valence-band top its energy is below zero, so it would form until it had pushed the Fermi level back.", "Only the nearest neighbours are listed, so longer bonds may be left out. HSE06 often makes so wide a gap too narrow, by a few tenths of an eV or, in the widest, by over 2 eV, so levels may lie further from one edge or both than is given, and one just inside the true gap may be missed. The edges' error also passes into the formation energies of charged states, and of those with a shallow or localised carrier."]}, "run_times": {"this_property": ["Our DFT code, r²SCAN single point (8 atoms, 64 k-points): 6 s on 4 vCPUs (Intel Xeon Platinum 8488C).", "Our DFT code, HSE06 single point (8 atoms, 64 k-points): 29 s on 16 vCPUs (AMD EPYC).", "Our DFT code, r²SCAN single point with band energies (8 atoms, 121 k-points, bands at 4 k-points): 11 s on 4 vCPUs (Intel Xeon Platinum 8488C).", "Our DFT code, r²SCAN DFPT Γ-point phonons, permittivity and Born charges with their ground state (8 atoms, 100 k-points, further k-points of its own for the field's response): 3.2 min on 4 vCPUs (AMD EPYC 7R32).", "pydefect, finite-size charge corrections, 19 runs: 2 to 3 s each on 4 vCPUs (AMD EPYC), summing to 42 s.", "Its runs, timed or not, include those on the perfect crystal, and any on an element, but not those behind its hull of competing phases."]}}